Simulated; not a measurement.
{"formula": "Sr2CoSbO6", "space_group": "C2/m", "property": "band gap", "method": {"name": "HSE06, without phonons or spin–orbit coupling, but for the values that name the coupling", "program": "dft", "known_error": "In our tests on 44 magnetic insulators of 3d metals, HSE06 missed the measured gap, mostly an edge of absorption, by 0.7 eV on average, and was usually too wide."}, "notes": ["Whether the gap is direct is judged in the zone of the magnetic cell, which is twice as large as the crystal's primitive cell and folds its bands.", "Excitations within a partly filled d shell can absorb light far below this gap.", "That is with the moments along c, and is only an estimate, since a magnet's band edges may be other states in the two methods.", "The remaining notes are on the crystal's structure and ground state.", "r²SCAN+U can choose the wrong magnetic order, or give one to a crystal that really has none."], "values": {"band_gap_eV": 2.8, "gap_type": "direct", "least_direct_gap_eV": 2.8, "band_gap_with_spin_orbit_eV": 2.79, "sizes_of_the_largest_moments_within_atomic_spheres_μB": {"Co": 3.07, "O": 0.13}}, "structure": {"cell": {"a": 9.544, "b": 5.648, "c": 5.687, "beta": 126.13}, "sites": [["Sr", "4i", 0.2497, 0, 0.7481], ["Co", "2a", 0, 0, 0], ["Sb", "2d", 0, 0.5, 0.5], ["O", "4i", 0.2435, 0, 0.1934], ["O", "8j", 0.0271, 0.2548, 0.2837]], "relaxed_in": "r²SCAN+U (U = 2.3 eV on Co)", "starting_structure": "a calculated one from the Materials Project"}, "ground_state": {"method": "r²SCAN+U", "program": "dft", "energy_above_hull_meV_per_atom": 5, "band_gap_eV": 1.58, "band_gap_with_spin_orbit_eV": 1.57, "magnetic_order": "antiferromagnetic", "kind_of_order_is_decided_in_this_method": false}, "notes_on_the_results": {"notes": ["The gap with spin–orbit coupling is HSE06's, less the 0.01 eV that the coupling takes from the gap in r²SCAN+U on this structure."]}, "run_times": {"this_property": ["HSE06 single point with band energies (20 atoms, 36 k-points, bands at 9 k-points, spin-polarised): 89 s on 16 vCPUs (AMD EPYC)."]}}